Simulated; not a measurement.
{"formula": "GaVO3", "space_group": "Pnma", "property": "refractive index and optical absorption", "method": {"name": "r²SCAN+U by independent particles, moved to HSE06's gap, without excitons, local fields, phonons or spin–orbit coupling", "program": "dft", "known_error": "We have no test on magnets, and in our tests on 54 other crystals with direct gaps over 1.2 eV, it missed the refractive index measured below the gap by 3% on average."}, "notes": ["The onsets share the error of HSE06's gap. In our tests on seven magnetic oxides of Ti or V, HSE06's gap was 0.9 to 2.2 eV wider than the measured one.", "Coordinates of k are in the reciprocal axes of the conventional cell.", "The remaining notes are on the crystal's structure and ground state.", "In our tests on oxides, the gap in r²SCAN with a U missed measured ones by 0.5 eV on average, and was about as often too wide as too narrow.", "r²SCAN+U can choose the wrong magnetic order, or give one to a crystal that really has none."], "caution": "Some of these results are doubtful; see the notes after them.", "structure": {"cell": {"a": 5.067, "b": 7.767, "c": 5.053}, "sites": [["Ga", "4c", 0.0117, 0.25, 0.4839], ["V", "4a", 0, 0, 0], ["O", "4c", 0.3758, 0.25, 0.3719], ["O", "8d", 0.1701, 0.5742, 0.3421]], "relaxed_in": "r²SCAN+U (U = 1 eV on V)", "starting_structure": "a calculated one from the Alexandria database"}, "values": {"refractive_index_at_long_wavelengths": 2.19, "electronic_permittivity": 4.78, "refractive_index_at_589_nm": 2.3, "refractive_index_at_589_nm_by_polarisation": {"along a": 2.47, "along b": 2.1, "along c": 2.33}, "birefringence_at_long_wavelengths": 0.274, "birefringence_at_589_nm": 0.371, "abbe_number": 8.9, "onset_of_direct_absorption_at_1_per_μm_eV": 2.88, "onset_above_band_gap_eV": 0.27, "onset_of_direct_absorption_at_10_per_μm_eV": 2.97, "direct_absorption_at_589_nm_per_μm": 0, "efficiency_of_an_ideal_solar_cell_0.5_μm_thick_by_direct_absorption_percent": 5.5}, "ground_state": {"method": "r²SCAN+U", "program": "dft", "energy_above_hull_meV_per_atom": 109, "magnetic_order": "ferromagnetic"}, "notes_on_the_results": {"notes": ["Every transition is moved up by 1.54 eV, which makes the least direct gap 2.85 eV, as in HSE06. The band gap in HSE06 is 2.61 eV, and without phonons nothing is absorbed between the two.", "The transition across r²SCAN+U's least direct gap, at a point near k = (0.2, 0, 0), is weak: its Kane energy 2|p|²/m is 0.03 eV, as a mean over polarisations (0.08 along a, 0.00 along b and 0.00 along c). The first transition at that point whose mean Kane energy is 1 eV or more lies 2.72 eV higher.", "The polarisations' onsets lie close together: their spread, from where one reaches 1 per μm to where all do, is 0.04 eV.", "Up to 10 eV, the mean ε₂, smoothed by 0.1 eV, has peaks of 3.5 at 3.3 eV, 3.3 at 6.6 eV and 5.8 at 8.4 eV.", "Sunlight (AM1.5G) offers 4.9 mA/cm² above the band gap of 2.61 eV, of which a film 500 nm thick on a mirror, with no reflection at its front, absorbs 2.6 by direct transitions. With only the radiative loss of a perfect absorber with that gap, a film's efficiency would be 5.5%. That is as uncertain as the absorption near the edge.", "The shift exceeds the gap that it corrects, so the strength of the absorption near the edge is uncertain. Where that absorption is strong, the index is uncertain too, even at long wavelengths. In a magnet one shift for all transitions is crude, and those within an ion's own shell, which colour many such crystals, are missing.", "The remaining notes are on the crystal's structure and ground state.", "The crystal lies 109 meV per atom above another structure of this formula, one from our own calculations in space group C2/c."]}, "run_times": {"this_property": ["HSE06 single point with band energies (20 atoms, 32 k-points, bands at 4 k-points, spin-polarised): 54 s on 16 vCPUs (AMD EPYC).", "r²SCAN+U single point with independent-particle optics (20 atoms, 192 k-points, 96-point k-mesh for the optics, 161 bands, k·p interpolation between the k-points, spin-polarised): 54 s on 16 vCPUs (AMD EPYC).", "r²SCAN+U single point with independent-particle optics (20 atoms, 192 k-points, 1 k-point for the optics, 45 empty bands, spin-polarised): 37 s on 16 vCPUs (AMD EPYC).", "Together these used 39 vCPU-minutes."]}}